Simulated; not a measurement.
{"formula": "HfAu3", "space_group": "Pmmn", "property": "relaxed structure and ground state", "method": {"name": "SCAN", "program": "VASP 6.6.1", "in_general": "The crystal is relaxed with density functional theory in VASP, a plane-wave PAW code, using SCAN, a meta-GGA functional, with spin. DFT starts from a learned potential's guess (PET-MAD or PET-OMat) where that lies near the starting structure, and from the starting structure too where the guess goes far. A few collinear magnetic orders are tried wherever a moment survives, and the relaxation keeps the starting symmetry unless such an order lowers it. All this is at 0 K, for perfectly ordered crystals, without zero-point energy, spin–orbit coupling, a Hubbard U or long-range dispersion forces. VASP gives the energies, forces and stresses, and our own optimiser moves the atoms and the cell, with the stress corrected for the finite cutoff."}, "values": {"volume_Å3_per_atom": 17.47, "density_g_per_cm3": 18.29, "formation_energy_eV_per_atom": -0.625, "band_gap_eV": 0.0, "magnetic_order": "none"}, "structure": {"origin_choice": 2, "cell": {"a": 4.781, "b": 6.006, "c": 4.867}, "sites": [["Hf", "2a", 0.25, 0.25, 0.1599], ["Au", "2b", 0.25, 0.75, 0.1532], ["Au", "4e", 0.25, 0.5013, 0.6628]], "relaxed_in": "SCAN", "starting_structure": "a calculated one from the Materials Project", "before_relaxation": {"space_group": "Pmmn", "origin_choice": 2, "cell": {"a": 4.835, "b": 6.029, "c": 4.912}, "sites": [["Hf", "2a", 0.25, 0.25, 0.1597], ["Au", "2b", 0.25, 0.75, 0.1541], ["Au", "4e", 0.25, 0.5019, 0.6632]]}}, "notes_on_the_results": {"notes": ["Relaxed HfAu₃: space group Pmmn, 8 atoms in the primitive cell, 17.47 Å³ per atom, 18.29 g/cm³", "Neighbours: Hf has 12 Au at 2.83 to 3.00 Å [anticuboctahedron]. Au1 has 8 Au (2 at 2.82, 2 at 2.90 and 4 at 2.97 Å) and 4 Hf (2 at 2.83 and 2 at 3.00 Å) [anticuboctahedron]. Au2 has 8 Au at 2.82 to 3.02 Å and 4 Hf (1 at 2.85, 1 at 2.88 and 2 at 2.95 Å) [anticuboctahedron].", "Formation energy: −0.625 eV per atom, from hcp Hf (space group P6_3/mmc) and fcc Au (space group Fm-3m).", "Magnetism: no moments. No lower state came from starting with parallel spins. The relaxation ended with a net 0.09 μB in its cell of 8 atoms, which counts as only a trace, so the final run had no spin.", "Band gap (SCAN): none, so it is a metal. The density of states at the Fermi level, averaged over about 0.1 eV, is 0.38 per eV per atom."]}, "run_times": {"this_calculation": ["VASP, SCAN single point, 3 runs (8 atoms, light settings): from 2.3 min (160 k-points) to 8.3 min (160 k-points, spin-polarised) on 4 vCPUs (Intel Xeon), summing to 14 min.", "VASP, SCAN single point (8 atoms, 336 k-points): 3.3 min on 16 vCPUs (AMD EPYC).", "The learned potential PET-OMat, finite-difference Hessian to precondition DFT's relaxation, 2 runs (8 atoms): 8 to 10 s each on 4 vCPUs (AMD EPYC).", "VASP, SCAN relaxation, 2 runs (8 atoms): 7.9 min (336 k-points, 3 steps) and 17 min (150 k-points, spin-polarised, 5 steps) on 16 vCPUs.", "VASP, SCAN single point with band energies (8 atoms, 336 k-points, bands at 174 k-points): 9.7 min on 16 vCPUs (AMD EPYC).", "Together these used 11 vCPU-hours."]}}